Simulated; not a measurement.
{"property": "adsorption energy beyond DFT", "adsorbate": "HBr", "adsorbate_name": "hydrogen bromide", "adsorbate_formula": "HBr", "surface": "bare Mo(110)", "series": ["Adsorption of the hydrides of Ge, As, Se and Br on bare Mo(110), changing the element", "Adsorption of the hydrogen halides on bare Mo(110), changing the halogen", "Adsorption of HBr on the close-packed faces of bare metals, changing the metal", "Adsorption of HBr on the metals, nitrides and oxides that meet in selective deposition, changing the surface"], "definition": "The energy of the slab with one adsorbate, less those of the relaxed clean slab and the free adsorbate, so that a negative one means binding. It has no zero-point, thermal or spin–orbit term.", "slab": "The slab was cut from the bulk crystal, with 4 atomic layers. The lowest 2 are held at the bulk's places. Its cell has 64 Mo, and one adsorbate on one side, which is 0.89 per nm².", "structures": "A value beyond DFT is from single points on r²SCAN+rVV10's lattice and structures, and not at its own minimum. The structure with the adsorbate is the lowest found in which it stays whole, from poses that learned potentials proposed. Its Br is bonded to 2 Mo of the surface.", "methods": {"RPA": "Exact exchange and the RPA's correlation on PBEsol's orbitals, with PAW, cutoffs of 570 eV for the orbitals and 200 eV for the response, and the DFT code's own corrections for that cutoff and for the mesh. It takes the whole slab, without spin, in a cell 22 Å high, with a shifted 2×2 mesh, and the free adsorbate in a box. The slab has Fermi–Dirac smearing of 0.1 eV.", "the functionals": "Plane-wave PAW DFT, with a dipole correction and Gaussian smearing of 0.2 eV, extrapolated to none. r²SCAN+rVV10 relaxed the slabs at a cutoff of 570 eV with a Γ-centred 3×3 mesh. rev-vdW-DF2, vdW-DF2 and RPBE each relaxed the lowest structure and its references again, with no search of its own (so a looser form may be lower in it) and with the slab scaled to its own lattice, at 510 eV (570 for vdW-DF2). The free adsorbate is in a box, at Γ with 0.01 eV of smearing. The DFT code's cutoffs are the middle of a smooth edge, and its single points have its search for lower electronic states. The slab's runs have no spin."}, "known_errors": {"beyond DFT": "This sort of face and adsorbate is unchecked against measurements. Against 16 measured energies of NH₃ and small organic molecules on Cu, Ag, Au and Pt, RPA erred by 0.12 eV (18%) on average, and missed our marks for changes between like cases; r²SCAN+rVV10 erred by 0.22 eV (31%) in the same cases. In tests of convergence alone, a finer mesh or a higher response cutoff moved the RPA by 0.01 eV (1%) on average.", "the functionals": "Against 16 measured energies of NH₃ and small organic molecules on Cu, Ag, Au and Pt, r²SCAN+rVV10 failed our check. It missed them by 0.22 eV on average (31% of their mean), always binding too strongly, and changes between like cases by 0.22 eV (42%). The other methods' errors in the energies were 11% in rev-vdW-DF2, 34% in vdW-DF2 and 55% in RPBE (4 cases). None of those adsorbates had Br. Against the RPA on its own structures, on Cu, Ru, Mo and TiN, r²SCAN+rVV10 bound molecules more strongly by 0.42 eV on average (44%, in 38 cases), and atoms and radicals by 0.45 eV (12%, in 17). rev-vdW-DF2 did so by 21% and 13%. In 70 random cases, two searches that were at least as thorough as this one differed by over 0.05 eV in five (by up to 1.2 eV, or about 50%), and in a sixth only one of them found a minimum with the molecule whole. So a lower structure is missed in a few per cent or more. In 25 cases, 1.3 to 2 times the area moved the energy by 0.02 eV on average (1%), and 0.19 at most. On ten metallic faces two more held layers moved CO's and O's energies by 0.06 eV on average (2%), and by 0.13 at most."}, "notes": ["In r²SCAN+rVV10 the search also met a lower product of a reaction, so the whole adsorbate is at best metastable."], "adsorption_energy_eV": {"RPA": -0.33, "r²SCAN+rVV10": -0.59, "rev-vdW-DF2": -0.52, "vdW-DF2": -0.26, "RPBE": 0.0}, "agreement": "The methods disagree on the sign, which isn't negative in RPBE.", "structure": {"about": "In Å, from the slab's nearest atom, with z along the outward normal.", "cell_ang": [[10.891, 0.0, 0.0], [-3.63, 10.268, 0.0], [0.0, 0.0, 24.0]], "adsorbate": ["Br 0.34 -1.32 2.37", "H 1.62 -0.92 2.98"], "nearest_atoms_of_the_slab": ["Mo 0.00 0.00 0.00", "Mo 0.99 -2.59 0.00", "Mo 2.79 0.00 -0.08", "Mo -1.81 -2.60 -0.08", "Mo 3.69 -2.58 -0.04", "Mo -2.70 -0.02 -0.04", "Mo 1.85 2.56 -0.04", "Mo -0.87 -5.16 -0.04", "Mo -0.87 -1.30 -2.17", "Mo -0.87 2.55 -0.04"]}, "run_times": ["the RPA on PBEsol's orbitals, in the DFT code, 2 runs (64 to 66 atoms): 167 to 181 s each on one H200.", "the RPA on PBEsol's orbitals, for the free adsorbate, in the DFT code (2 atoms): 16 s on one H200."]}